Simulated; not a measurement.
{"formula": "HfV3O9", "space_group": "Cc", "property": "band gap and magnetic moments under pressure", "method": {"name": "r²SCAN+U (U = 1 eV on V), from cells of slightly less and more volume with the shape and atoms relaxed, at 0 K", "program": "dft", "known_error": "In our tests of r²SCAN on nine mostly stiff crystals without moments, the gap's dE/d ln V was on average 1.0 eV from the measured one and its dE/dP 7 meV per GPa, though a soft crystal's error per GPa can be many times that, and those tests say nothing of a magnet's slopes."}, "notes": ["The slopes leave out spin–orbit coupling, which can change them.", "The remaining notes are on the crystal's structure and ground state.", "r²SCAN+U can choose the wrong magnetic order, or give one to a crystal that really has none.", "A U can give moments to a compound with one d electron that really has none, as it does the metal SrVO₃, and VO₂, whose ions really pair."], "caution": "Some of these results are doubtful; see the notes after them.", "structure": {"cell": {"a": 14.562, "b": 7.153, "c": 10.452, "beta": 126.57}, "sites": [["Hf", "4a", 0, 0.2433, 0], ["V", "4a", 0.1284, 0.4064, 0.8181], ["V", "4a", 0.2543, 0.0413, 0.7553], ["V", "4a", 0.3645, 0.3987, 0.6746], ["O", "4a", 0.0259, 0.3536, 0.8425], ["O", "4a", 0.091, 0.4554, 0.1606], ["O", "4a", 0.1451, 0.0828, 0.1007], ["O", "4a", 0.2005, 0.192, 0.8217], ["O", "4a", 0.2467, 0.4907, 0.5038], ["O", "4a", 0.3242, 0.1715, 0.6953], ["O", "4a", 0.3497, 0.1072, 0.4005], ["O", "4a", 0.4042, 0.4695, 0.3333], ["O", "4a", 0.4708, 0.3779, 0.6549]], "relaxed_in": "r²SCAN+U (U = 1 eV on V)", "starting_structure": "a calculated one from the Alexandria database"}, "values": {"gap_slope_with_pressure_meV_per_GPa": null, "gap_slope_with_log_volume_eV": null, "least_direct_gap_slope_with_log_volume_eV": null, "log_moment_slope_with_log_volume": 0.13, "hydrostatic_bulk_modulus_GPa": 35.5}, "ground_state": {"method": "r²SCAN+U", "program": "dft", "energy_above_hull_meV_per_atom": 51, "band_gap_eV": 0.67, "band_gap_with_spin_orbit_eV": 0.67, "magnetic_order": "ferromagnetic", "kind_of_order_is_decided_in_this_method": false}, "notes_on_the_results": {"notes": ["With 2% less and more volume (steps of 0.02 in ln V), and the shape and atoms relaxed, in the same magnetic order, the pressure changes by +0.68 and −0.74 GPa, which is a bulk modulus of 35.5 GPa. Each 1% of volume changes a by 0.48%, b by 0.15% and c by 0.43%, and the angles too.", "The r²SCAN+U gap changes by +18 meV when squeezed and by −3 meV when stretched. Those make no single slope. The squeezed side alone gives a dE/d ln V of −0.88 eV and the stretched side −0.15, and neither counts as a result.", "The least direct gap changes by +15 meV when squeezed and by −4 meV when stretched. Those make no single slope. The squeezed side alone gives a dE/d ln V of −0.75 eV and the stretched side −0.22, and neither counts as a result.", "The integral of the spin density's size, which is 0.11 μB per atom, changes by −0.30% when squeezed and by +0.22% when stretched, so d ln m/d ln V is 0.13. The net moment doesn't change.", "The remaining notes are on the crystal's structure and ground state.", "The magnetic order is undecided, since the lowest states are too close to rank with confidence."]}, "run_times": {"this_property": ["r²SCAN+U relaxation in a fixed cell, 7 runs (26 atoms, 96 k-points, spin-polarised): from 76 s (2 steps) to 4.3 min (8 steps) on 16 vCPUs (AMD EPYC), summing to 22 min.", "r²SCAN+U single point with band energies, 3 runs (26 atoms, 96 k-points, spin-polarised): from 58 s to 83 s (both of those: bands at 49 k-points) on 16 vCPUs (AMD EPYC), summing to 3.5 min.", "Together these used 6.9 vCPU-hours."]}}